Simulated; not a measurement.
{"formula": "Cs2KScBi2", "space_group": "Ibam", "property": "Bader charges", "method": {"name": "r²SCAN+rVV10, with Bader's analysis of the density", "program": "our DFT code", "known_error": "In our tests on over 100 crystals, our DFT code's and VASP's mean charges of an element differed by 0.01 e in the median, and by about 0.3 e at most, in perchlorates, where our DFT code's match a calculation with all the electrons."}, "notes": ["A Bader charge is not an oxidation state: in a salt it's usually smaller, and in an alloy it also counts how the atoms share the space.", "Our own script averages the atoms' charges, and gives any maximum of the density on a bond between two like atoms of a non-metal or metalloid to those atoms.", "The values leave out spin–orbit coupling.", "The remaining notes are on the crystal's structure and ground state.", "Without spin–orbit coupling, the gap in r²SCAN+rVV10 of a compound of Pb, Bi or Po can be far wider than the real one, as it is in PbTe and Bi₂Te₃.", "With spin–orbit coupling a gap in r²SCAN+rVV10 is usually too narrow, so it needn't be nearer the real one than the gap without."], "values": {"mean_charges_e": {"Cs": 0.69, "K": 0.71, "Sc": 1.51, "Bi": -1.8}, "mean_basin_volumes_Å3": {"Cs": 45.7, "K": 23.5, "Sc": 15.1, "Bi": 65.6}}, "structure": {"cell": {"a": 8.089, "b": 17.291, "c": 7.55}, "sites": [["Cs", "8j", 0.2317, 0.1783, 0], ["K", "4a", 0, 0, 0.25], ["Sc", "4b", 0.5, 0, 0.25], ["Bi", "8j", 0.1947, 0.4048, 0]], "relaxed_in": "r²SCAN+rVV10", "starting_structure": "a calculated one from the Alexandria database"}, "ground_state": {"method": "r²SCAN+rVV10", "program": "our DFT code", "energy_above_hull_meV_per_atom": 0, "magnetic_order": "none"}, "run_times": {"this_property": ["Our DFT code, r²SCAN+rVV10 single point with Bader charges (12 atoms, 75 k-points): 81 s on 4 vCPUs (Intel Xeon)."]}}